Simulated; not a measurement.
{"formula": "Ti2Au6Zn", "space_group": "C2/m", "property": "orbital make-up of the electronic states", "method": {"name": "r²SCAN, with Löwdin's projections of the states", "program": "our DFT code", "known_error": "In our tests on 61 crystals, our DFT code and VASP agreed within 0.05 eV on a centre and 1 point on a share nine times in ten, but another choice of orbitals often changes a share by 10 to 60% of itself, and typically moves a centre by 0.1 eV, or by 0.3 for an early metal's d and 0.7 for a metal's p."}, "notes": ["Our DFT code projects the states on free atoms' orbitals, made orthogonal by Löwdin's method, and our own script averages over energy, so counts and shares are approximate.", "A shell's centre is the mean energy of the middle 80% of its filled states, over all its element's atoms, and its marks are the means around their 10% and 90% points. Its count includes its share of the bonds, so a formally empty shell has one too.", "In our tests against measurement (in arXiv:1505.05245 and arXiv:2007.11150), r²SCAN put the d states of Zn and Cd 1.6 to 3.2 eV too high.", "Energies are from the Fermi level, and states are counted down to −12 eV, or −17 for Ti 3d and Zn 3d. A shell may have gaps between its marks, so its centre is a mean and needn't be a level. Weight in a distant band can pull a mark far out, and the centre too.", "Densities of states are of both spins, and are converged to about 5%, except beside narrow peaks and in dips. Those at the Fermi level are averaged over about 0.1 eV, so beside a steep edge they take in its tail.", "The rest of the states lies in shells that aren't named, such as most elements' outer s, or in no orbital, as between the atoms. Most metals' empty p shells aren't projected on, so their neighbours' counts and shares take in part of that weight.", "These states are calculated without spin–orbit coupling, which would split Au 5d."], "values": {"filled_shells": {"Ti 3d": {"electrons_per_atom": 2.9, "centre_eV": -2.17, "lower_mark_eV": -6.2, "upper_mark_eV": -0.2}, "Au 5d": {"electrons_per_atom": 9.6, "centre_eV": -5.06, "lower_mark_eV": -6.8, "upper_mark_eV": -3.3}, "Zn 3d": {"electrons_per_atom": 10.0, "centre_eV": -7.62, "lower_mark_eV": -7.9, "upper_mark_eV": -6.5}}, "states_at_the_fermi_level_per_eV_per_atom": 0.41, "mean_states_per_eV_per_atom_in_ranges_from_the_fermi_level": {"−1.5 to 0 eV": 0.45, "−0.3 to 0 eV": 0.43, "0 to 0.3 eV": 0.36, "0 to 1.5 eV": 0.92}, "shares_at_the_fermi_level_percent": {"Ti 3d": 63, "Au 5d": 10, "the rest": 27}, "states_at_the_fermi_level_per_eV_per_atom_of_its_element": {"Ti 3d": 1.17, "Au 5d": 0.06, "Zn 3d": 0.006}}, "structure": {"cell": {"a": 4.841, "b": 14.732, "c": 4.843, "beta": 119.02}, "sites": [["Ti", "4g", 0, 0.1634, 0], ["Au", "4i", 0.3243, 0, 0.1698], ["Au", "8j", 0.167, 0.3327, 0.3293], ["Zn", "2c", 0, 0, 0.5]], "relaxed_in": "r²SCAN", "starting_structure": "a calculated one from the Alexandria database"}, "ground_state": {"method": "r²SCAN", "program": "our DFT code", "energy_above_hull_meV_per_atom": 39, "magnetic_order": "none"}, "notes_on_the_results": {"notes": ["Within 1.5 eV of the Fermi level the density of states, per eV and atom and averaged over about 0.1 eV, is highest (1.89) at +1.15 eV. It stays above half of that from +0.78 to +1.38 eV. Within 1.5 eV of the Fermi level it is lowest (0.35) at +0.15 eV."]}, "run_times": {"this_property": ["Our DFT code, r²SCAN single point with density of states (9 atoms, 9×9×9 k-mesh, 16×16×16 k-mesh for the density of states): 60 s on 16 vCPUs (AMD EPYC)."]}}